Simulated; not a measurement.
{"formula": "FeB4", "space_group": "Immm", "property": "electric field gradients and quadrupole couplings", "method": {"name": "r²SCAN", "program": "dft", "known_error": "In our tests on 74 crystals, 83 quadrupole couplings of various elements lay typically 10% from the measured ones, and within 25% four times in five, though small ones can be far off."}, "notes": ["The gradients are for atoms at rest. Vzz is the tensor's principal value of largest size. A coupling is the size of eQVzz/h, for the isotope's tabulated quadrupole moment Q (Stone, IAEA, INDC(NDS)-0833, 2021).", "The remaining notes are on the crystal's structure and ground state.", "r²SCAN puts the magnetic metals Cr, Fe and Co too low in energy beside many of their compounds, so one that has been made can seem unstable, most of all where that element is among its competing phases."], "caution": "Some of these results are doubtful; see the notes after them.", "values": {"sites": {"Fe": {"Vzz_1e21_V_per_m2": -5.72, "asymmetry": 0.28}, "B": {"Vzz_1e21_V_per_m2": 1.25, "asymmetry": 0.75, "Vzz_axis": "at 76° to its shortest bond (to B)", "isotope": "11B", "quadrupole_coupling_size_MHz": 1.23, "highest_NQR_line_MHz": 0.67}}}, "structure": {"cell": {"a": 3.038, "b": 4.515, "c": 5.257}, "sites": [["Fe", "2a", 0, 0, 0], ["B", "8l", 0, 0.2115, 0.3406]], "relaxed_in": "r²SCAN", "starting_structure": "a calculated one from the Alexandria database"}, "ground_state": {"method": "r²SCAN", "program": "dft", "energy_above_hull_meV_per_atom": 40, "magnetic_order": "none"}, "notes_on_the_results": {"notes": ["By Löwdin's projections, B's p orbital along the axis of Vzz holds 0.69 electrons, and the two across it 0.88 each on average. These counts move charge from anions to cations, so they compare only between sites with like neighbours, and to about 0.03 electron. In our tests an imbalance of under 0.2 electron followed the gradient poorly.", "At Fe, a coarser mesh of k-points may change the gradient by up to a quarter, or by 0.04 × 10²¹ V/m² where it is small.", "The remaining notes are on the crystal's structure and ground state.", "Another structure of this formula, a measured one (COD 1512396) in space group Pnnm, lies 26 meV per atom below the crystal."]}, "run_times": {"this_property": ["r²SCAN single point with electric field gradients (5 atoms, 12,000 k-points): 7 s on 16 vCPUs (AMD EPYC).", "r²SCAN single point with electric field gradients (5 atoms, 5,625 k-points): 13 s on 4 vCPUs (AMD EPYC).", "r²SCAN single point (5 atoms, 2,592 k-points): 12 s on 4 vCPUs (AMD EPYC).", "Together these used 3.5 vCPU-minutes."]}}